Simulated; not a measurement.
{"formula": "FeCr2O4", "space_group": "Fd-3m", "property": "relaxed structure and ground state", "method": {"name": "revPBE", "program": "dft", "in_general": "The crystal is relaxed with density functional theory in a plane-wave PAW code, using revPBE, a GGA functional, with spin. DFT starts from a learned potential's guess (PET-MAD or PET-OMat) where that lies near the starting structure, and from the starting structure too where the guess goes far. A few collinear magnetic orders are tried wherever a moment survives, and the relaxation keeps the starting symmetry unless such an order lowers it. All this is at 0 K, for perfectly ordered crystals, without zero-point energy, spin–orbit coupling, a Hubbard U or long-range dispersion forces.", "caveats": ["The ground state's runs didn't search the filling of the open d or f shell, so a state of lower energy, perhaps with a gap, may have been missed."]}, "values": {"volume_Å3_per_atom": 10.78, "density_g_per_cm3": 4.92, "formation_energy_eV_per_atom": -1.589, "band_gap_eV": 0.0, "magnetic_order": "ferrimagnetic", "net_spin_moment_μB_per_formula_unit": 2.0, "largest_atomic_spin_moment_μB": 3.15}, "structure": {"origin_choice": 2, "cell": {"a": 8.453}, "sites": [["Fe", "8a", 0.125, 0.125, 0.125], ["Cr", "16d", 0.5, 0.5, 0.5], ["O", "32e", 0.2615, 0.2615, 0.2615]], "relaxed_in": "revPBE", "starting_structure": "a measured one from the Crystallography Open Database", "before_relaxation": {"space_group": "Fd-3m", "origin_choice": 2, "cell": {"a": 8.376}, "sites": [["Fe", "8a", 0.125, 0.125, 0.125], ["Cr", "16d", 0.5, 0.5, 0.5], ["O", "32e", 0.2627, 0.2627, 0.2627]]}}, "measured": ["Measured at an unlisted temperature: a = 8.376 Å (Lenaz et al., Physics and Chemistry of Minerals, 2004; COD 9007325). The relaxed volume is 2.8% larger. In the measured cell, the relaxed fractional coordinates put every atom within 0.02 Å of its measured place."], "notes_on_the_results": {"notes": ["Relaxed FeCr₂O₄: space group Fd-3m, 14 atoms in the primitive cell, 10.78 Å³ per atom, 4.92 g/cm³", "Neighbours: Fe has 4 O at 2.00 Å [FeO₄ tetrahedron]. Cr has 6 O at 2.02 Å [CrO₆ octahedron, angles 84 to 96°]. O has 1 Fe at 2.00 Å and 3 Cr at 2.02 Å. The shortest Cr–Cr distance is 2.99 Å, Fe–Cr 3.50 Å and Fe–Fe 3.66 Å.", "Formation energy: −1.589 eV per atom, from ferromagnetic bcc Fe (space group Im-3m), antiferromagnetic bcc Cr (space group Im-3m) and O₂ molecules.", "Magnetism: undecided, since the lowest states are too close to rank with confidence. One has a net moment of 1.0 μB per formula unit, and the results here are for another, which is ferrimagnetic, with a net moment of 2.00 μB per formula unit (μ₀M = 0.309 T). Spins are parallel out to 2.99 Å, and opposed in all of the Cr–Fe pairs at 3.50 Å and in none of the Fe–Fe pairs at 3.66 Å. The moments within atomic spheres, whose radii are about 0.4 of each atom's shortest bond and so grow with it, are Fe −3.15, Cr 2.43, O −0.06 μB.", "This is the lowest state found from 19 collinear starts. On the structure relaxed from parallel spins, rougher runs with fewer k-points give the states these energies in meV per Fe or Cr atom, by the share of pairs that are opposed: this order (none of Cr–Cr at 3.00 Å, all of Cr–Fe at 3.52 Å and none of Fe–Fe at 3.68 Å), −107; half of Cr–Cr at 3.00 Å, 3/4 of Cr–Fe at 3.52 Å and none of Fe–Fe at 3.68 Å, −101; 2/3 of Cr–Cr at 3.00 Å, half of Cr–Fe at 3.52 Å and half of Fe–Fe at 3.68 Å, −83; parallel, 0. With each relaxed and with the full k-points, this state lies 110 meV per Fe or Cr atom below parallel spins. The list leaves out further states, from −79 up.", "The Fe ions lie on a symmetry axis with their d level partly filled. Uniform strains that split it led to no clearly lower state, but no run started from a Jahn–Teller distortion that alternates from ion to ion. So revPBE could have missed a gap that needs such a distortion, or an order of the orbitals or charges.", "Band gap (revPBE): none, so it is a metal. The density of states at the Fermi level, averaged over about 0.1 eV, is 0.82 per eV per atom. Its spin polarisation is 100%, in favour of the majority spin. It is a half-metal: the minority spin has a gap of 1.94 eV, with the Fermi level 1.57 eV above the gap's lower edge."]}, "run_times": {"this_calculation": ["revPBE single point, 23 runs: from 2 s (14 atoms, 5×5×5 k-mesh, light settings) to 71 s (28 atoms, 64 k-points, spin-polarised, light settings) on 4 vCPUs, summing to 7.3 min.", "revPBE single point, 2 runs (spin-polarised): 22 s (14 atoms, 676 k-points) and 48 s (28 atoms, 64 k-points, light settings) on 16 vCPUs (Intel Xeon).", "revPBE relaxation, 3 runs (spin-polarised): from 10 s (14 atoms, 7×7×7 k-mesh, 4 steps) to 5.7 min (28 atoms, 108 k-points, 7 steps) on 16 vCPUs, summing to 6.5 min.", "revPBE relaxation (14 atoms, 6×6×6 k-mesh, spin-polarised, 5 steps): 52 s on 4 vCPUs (Intel Xeon).", "revPBE single point with band energies (14 atoms, 9×9×9 k-mesh, bands at 68 k-points, spin-polarised): 11 s on 16 vCPUs (Intel Xeon).", "revPBE single point with band energies (14 atoms, 9×9×9 k-mesh, bands at 2 k-points, spin-polarised): 33 s on 4 vCPUs (Intel Xeon).", "Together these used 2.7 vCPU-hours."]}}